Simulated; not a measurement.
{"formula": "Ta2VB4", "space_group": "Immm", "property": "relaxed structure and formation energy", "method": {"name": "r²SCAN", "program": "dft", "known_error": "On alloys and other crystals with few anions or none in our tests, it missed measured formation enthalpies by 0.05 eV per atom and volumes by 1.5% on average. Its competing phases and elements may have used any of our builds. Put on one zero, their energies agreed within 0.13 meV per atom in nine of ten, but about one magnetic run in fifty ended in another state."}, "notes": ["A learned potential took the relaxation's first steps, and DFT finished it. No distortion of lower symmetry was looked for, except any that an order of spins or orbitals brings, so the crystal may be unstable against one.", "The values with spin–orbit coupling rest on a further run, with no atom moved and the spins started along c. All the others leave it out.", "The hull is built from a list of measured and predicted phases of these elements, in the same method. Most of those were relaxed by a learned potential and then loosely by DFT, which in a few left the potential's cell as it was.", "In our tests the cohesive energies of 22 transition metals missed by 0.4 eV per atom on average, and a compound carries its elements' errors in proportion.", "The states at the Fermi level are averaged over about 0.1 eV.", "A label such as B1 counts that element's sites, in the structure's order.", "The formation energy is relative to bcc Ta, bcc V and α-rhombohedral B.", "Our list of phases has no other structure of this formula, so none was compared."], "caution": "Some of these results are doubtful; see the notes after them.", "structure": {"cell": {"a": 3.081, "b": 3.226, "c": 13.823}, "sites": [["Ta", "4i", 0, 0, 0.1836], ["V", "2b", 0, 0.5, 0.5], ["B", "4i", 0, 0, 0.3708], ["B", "4j", 0.5, 0, 0.4383]], "relaxed_in": "r²SCAN", "before_relaxation": {"source": "a calculated one from the Open Quantum Materials Database", "space_group": "Immm", "cell": {"a": 3.088, "b": 3.237, "c": 13.883}, "sites": [["Ta", "4i", 0, 0, 0.1835], ["V", "2b", 0, 0.5, 0.5], ["B", "4i", 0, 0, 0.3714], ["B", "4j", 0.5, 0, 0.4384]]}}, "values": {"formation_energy_eV_per_atom": -0.795, "energy_above_hull_meV_per_atom": 50, "cohesive_energy_eV_per_atom": 7.27, "band_gap_eV": 0.0, "states_at_fermi_level_per_eV_per_atom": 0.34, "unenhanced_sommerfeld_coefficient_mJ_per_K2_per_mol_of_atoms": 0.81, "density_g_per_cm3": 11.03, "volume_Å3_per_atom": 9.81, "magnetic_order": "ferromagnetic", "kind_of_order_is_decided_in_this_method": false, "net_moment_μB_per_formula_unit": 0.06, "formation_energy_with_spin_orbit_eV_per_atom": -0.796, "band_gap_with_spin_orbit_eV": 0.0, "states_at_fermi_level_with_spin_orbit_per_eV_per_atom": 0.35, "dimensions_of_bonding": 3, "is_polar": false, "nearest_neighbours_Å": {"B–B": 1.7, "Ta–B": 2.33, "V–B": 2.39}, "neighbours": {"Ta": "7 B (2 at 2.33, 4 at 2.35 and 1 at 2.59 Å), 8 Ta (4 at 2.89, 2 at 3.08 and 2 at 3.23 Å) and 2 V at 2.97 Å", "V": "12 B (8 at 2.39 and 4 at 2.41 Å), 4 Ta at 2.97 Å and 4 V (2 at 3.08 and 2 at 3.23 Å)", "B1": "2 B at 1.80 Å (118° apart), 5 Ta (4 at 2.35 and 1 at 2.59 Å) and 2 V at 2.41 Å", "B2": "3 B (1 at 1.70 and 2 at 1.80 Å), 2 Ta at 2.33 Å and 4 V at 2.39 Å"}, "lowest_mixture_of_other_formulas": [{"formula": "Ta3B4", "space_group": "Immm", "share_of_atoms": 0.667, "formation_energy_eV_per_atom": -0.827, "structure_is_from": "the Materials Project"}, {"formula": "V3B4", "space_group": "P-4m2", "share_of_atoms": 0.333, "formation_energy_eV_per_atom": -0.882, "structure_is_from": "our own calculations"}], "energy_above_that_mixture_meV_per_atom": 50}, "notes_on_the_results": {"notes": ["The relaxed crystal is itself among the listed phases, one from OQMD.", "The magnetic order is undecided, since the lowest states are too close to rank with confidence. DFT often gives a metal weak moments that the real one lacks, so this one's may not be real."]}, "run_times": {"relaxation_and_ground_state": ["The learned potential PET-OMat, first guess at the structure, which DFT may not use (7 atoms): 9 s on 4 vCPUs (AMD EPYC).", "r²SCAN single point, 10 runs: from 4 s (7 atoms, 144 k-points, spin-polarised) to 86 s (14 atoms, 288 k-points, spin-polarised, light settings) on 4 vCPUs, summing to 3.5 min.", "r²SCAN single point (7 atoms, 1,280 k-points): 3 s on one H100 GPU.", "r²SCAN relaxation, 2 runs (7 atoms, 576 k-points, spin-polarised, 6 steps): 5 to 6 s each on 16 vCPUs (AMD EPYC).", "r²SCAN relaxation (7 atoms, 1,280 k-points, spin-polarised, 4 steps): 4 s on one H100 GPU.", "r²SCAN relaxation (7 atoms, 1,280 k-points, 4 steps): 24 s on 4 vCPUs (Intel Xeon Platinum 8488C).", "r²SCAN single point with band energies (7 atoms, 1,280 k-points, bands at 512 k-points, spin-polarised): 12 s on 16 vCPUs (AMD EPYC).", "r²SCAN single point with density of states (7 atoms, 405 k-points, 3,240-point k-mesh for the density of states, spin-polarised): 20 s on 4 vCPUs (Intel Xeon).", "r²SCAN+SOC single point with density of states (7 atoms, 405 k-points, 3,240-point k-mesh for the density of states): 94 s on 16 vCPUs (Intel Xeon).", "Together these used 49 vCPU-minutes and 7 s of an H100."]}}